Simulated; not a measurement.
{"formula": "BaMgPd2", "space_group": "Pmmn", "property": "plasma frequency and Fermi velocity", "method": {"name": "r²SCAN", "program": "The DFT code and BoltzTraP2 26.3.1", "known_error": "In our tests on 28 metals, its plasma frequencies missed the measured ones by 13% in the median and were mostly too high, most of all in the magnets Fe and FeSn, at 1.7 and 2.6 times the measured."}, "notes": ["BoltzTraP2 interpolated the bands from 1176 irreducible k-points. The sums over the Fermi surface are at 300 K, without spin–orbit coupling. The plasma frequency is Drude's, unscreened. All electrons are taken to have one mean free path λ, which isn't calculated. Correlations that make electrons heavier are left out."], "structure": {"origin_choice": 2, "cell": {"a": 4.528, "b": 7.228, "c": 6.165}, "sites": [["Ba", "2a", 0.25, 0.25, 0.1442], ["Mg", "2b", 0.25, 0.75, 0.3813], ["Pd", "4e", 0.25, 0.0547, 0.6281]], "relaxed_in": "r²SCAN", "starting_structure": "a calculated one from the Alexandria database"}, "values": {"plasma_frequency_eV": 3.68, "rms_fermi_velocity_1e5_m_per_s": 5.98, "resistivity_times_mean_free_path_1e-16_ohm_m2": 23.1, "lowest_plasma_frequency_eV": 2.12, "highest_plasma_frequency_eV": 4.53, "resistivity_times_mean_free_path_along_best_axis_1e-16_ohm_m2": 16.6, "resistivity_times_mean_free_path_along_worst_axis_1e-16_ohm_m2": 58.9}, "ground_state": {"method": "r²SCAN", "program": "dft", "energy_above_hull_meV_per_atom": 72, "magnetic_order": "none"}, "notes_on_the_results": {"notes": ["The plasma frequency is 4.53 eV along a, 3.95 along b and 2.12 along c, with a root mean square of 3.68. On their own k-mesh, these sums have 0.37 states per eV and atom at the Fermi level.", "The resistivity times λ is 16.6 × 10⁻¹⁶ Ω m² along a, 18.8 along b and 58.9 along c, with a harmonic mean of 23.1."]}, "run_times": {"this_property": ["r²SCAN single point with band energies (8 atoms, 240 k-points, bands at 75 k-points): 32 s on 4 vCPUs (Intel Xeon).", "r²SCAN single point with band energies, 6 runs (8 atoms, 240 k-points): from 14 s (bands at 320 k-points) to 29 s (bands at 1,176 k-points) on 16 vCPUs (Intel Xeon), summing to 2.0 min.", "BoltzTraP2, band interpolation and Boltzmann transport, 4 runs (8 atoms, 4 bands): from 3 s (75 irreducible k-points) to 8 s (1,176 irreducible k-points) on 4 vCPUs (Intel Xeon), summing to 18 s.", "Together these used 36 vCPU-minutes."]}}